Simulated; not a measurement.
{"formula": "Zn2SiO5", "space_group": "Imm2", "property": "surface energy and band edges", "of": {"face": "(1 0 1)", "terminations": ["2 O, with 2 Zn at 0.12 Å and 2 O at 0.79 Å beneath it as cut", "2 O, with 2 Zn at 0.12 Å and O at 0.49 Å beneath it as cut"]}, "method": {"name": "r²SCAN on a slab", "program": "dft"}, "notes": ["The cut breaks 7.8 Zn–O (1.96 to 1.97 Å) bonds per nm², for the two new faces together.", "The slab's two sides differ, so its energy and stress are their means, and any pair of numbers is in the order of the terminations.", "The slab is bare and stoichiometric. A learned potential (PET-OMat) chose its cut.", "The remaining notes are on the crystal's structure and ground state.", "The gap in r²SCAN is typically 20 to 30% too narrow, by our tests."], "caution": "Some of these results are doubtful; see the notes after them.", "structure": {"cell": {"a": 7.686, "b": 11.125, "c": 5.078}, "sites": [["Zn", "8e", 0.2222, 0.1541, 0], ["Si", "4d", 0, 0.1376, 0.488], ["O", "2a", 0, 0, 0.3782], ["O", "2b", 0, 0.5, 0.629], ["O", "4c", 0.3471, 0, 0.9613], ["O", "4d", 0, 0.1431, 0.8072], ["O", "8e", 0.1733, 0.1996, 0.3665]], "relaxed_in": "r²SCAN", "starting_structure": "a calculated one from the Alexandria database", "slab": {"atoms": 80, "thickness_A": 21.2, "surface_cell": {"a": 7.22, "b": 7.22, "gamma": 100.7}}}, "values": {"mean_surface_energy_J_per_m2": null, "ionisation_energy_eV": null, "electron_affinity_eV": null}, "ground_state": {"method": "r²SCAN", "program": "dft", "energy_above_hull_meV_per_atom": 115, "magnetic_order": "none"}, "notes_on_the_results": {"notes": ["As cut, the slab has an electric field inside, from a polar cut or from charge that passes between its sides, and it wasn't relaxed. Another termination of this face needn't have one. Such a field tilts a slab's levels, and makes its energy depend on its thickness. So its figures are unreliable, and none is given as a value."], "on_the_method": {"known_error": "None applies, since it gives no value."}}, "run_times": {"this_property": ["The learned potential PET-OMat, first guess at the structure, which DFT may not use (16 atoms): 8 s on 4 vCPUs (Intel Xeon).", "The learned potential PET-OMat, screening and relaxations of candidate slabs, 4 runs (at most 128 atoms): from 68 s (1 face) to 13 min (12 faces) on 16 vCPUs, summing to 20 min.", "r²SCAN single point, 16 runs: from 16 s (48 atoms, 12 k-points, cell with vacuum) to 5.5 min (96 atoms, 48 k-points, cell with vacuum) on 16 vCPUs, summing to 28 min.", "r²SCAN single point, 8 runs: from 10 s (32 atoms, 6 k-points, cell with vacuum) to 53 s (48 atoms, 8 k-points, cell with vacuum) on 4 vCPUs (AMD EPYC), summing to 3.7 min.", "r²SCAN single point, 3 runs: from 9 s (16 atoms, 54 k-points) to 4.3 min (64 atoms, 44 k-points, cell with vacuum) on 4 vCPUs (AMD EPYC), summing to 4.7 min.", "r²SCAN single point (32 atoms, 484 k-points): 5 s on one H100 GPU.", "r²SCAN relaxation in a fixed cell, 11 runs (cell with vacuum): from 17 s (32 atoms, 12 k-points, 6 steps) to 5.0 min (96 atoms, 20 k-points, 8 steps) on 16 vCPUs, summing to 17 min.", "r²SCAN single point with band energies, 5 runs (cell with vacuum): from 34 s (48 atoms, 12 k-points, bands at 22 k-points) to 6.5 min (96 atoms, 44 k-points, bands at 18 k-points) on 16 vCPUs, summing to 17 min.", "r²SCAN single point with band energies (16 atoms, 45 k-points, bands at 1 k-point): 9 s on 4 vCPUs (AMD EPYC).", "HSE06 single point with band energies (16 atoms, 45 k-points, bands at 1 k-point): 19 s on 16 vCPUs (AMD EPYC).", "HSE06 single point, 5 runs (cell with vacuum): from 54 s (32 atoms, 6 k-points) to 3.9 min (64 atoms, 8 k-points) on 16 vCPUs, summing to 11 min.", "r²SCAN relaxation in a fixed cell (64 atoms, 8 k-points, cell with vacuum, 7 steps): 2.5 min on 4 vCPUs (AMD EPYC 9R45).", "r²SCAN relaxation in a fixed cell (64 atoms, 24 k-points, cell with vacuum, 5 steps): 62 s on 16 vCPUs (AMD EPYC).", "Together these used 26 vCPU-hours and 5 s of an H100.", "These runs were for 6 cuts of its faces together."]}}